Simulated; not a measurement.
{"formula": "Ti6Pt5Ga", "space_group": "C2/m", "property": "plasma frequency and Fermi velocity", "method": {"name": "r²SCAN", "program": "The DFT code and BoltzTraP2 26.3.1", "known_error": "In our tests on 28 metals, its plasma frequencies missed the measured ones by 13% in the median and were mostly too high, most of all in the magnets Fe and FeSn, at 1.7 and 2.6 times the measured."}, "notes": ["BoltzTraP2 interpolated the bands from 10226 irreducible k-points. The sums over the Fermi surface are at 300 K, without spin–orbit coupling. The plasma frequency is Drude's, unscreened. All electrons are taken to have one mean free path λ, which isn't calculated. Correlations that make electrons heavier are left out.", "These are the figures of the magnetic order that is given, and can change much with that order.", "The remaining notes are on the crystal's structure and ground state.", "r²SCAN can give a metal moments that are too large, or that the real one lacks, and can choose the wrong order."], "values": {"plasma_frequency_eV": 3.2, "rms_fermi_velocity_1e5_m_per_s": 3.21, "resistivity_times_mean_free_path_1e-16_ohm_m2": 17.0, "lowest_plasma_frequency_eV": 2.65, "highest_plasma_frequency_eV": 3.59, "resistivity_times_mean_free_path_along_best_axis_1e-16_ohm_m2": 13.9, "resistivity_times_mean_free_path_along_worst_axis_1e-16_ohm_m2": 23.1}, "structure": {"cell": {"a": 13.69, "b": 5.615, "c": 4.813, "beta": 90.96}, "sites": [["Ti", "4g", 0, 0.2484, 0], ["Ti", "8j", 0.1684, 0.2495, 0.6689], ["Pt", "2c", 0, 0, 0.5], ["Pt", "4i", 0.165, 0, 0.1692], ["Pt", "4i", 0.335, 0, 0.8338], ["Ga", "2d", 0, 0.5, 0.5]], "relaxed_in": "r²SCAN", "starting_structure": "a calculated one from the Alexandria database"}, "ground_state": {"method": "r²SCAN", "program": "dft", "energy_above_hull_meV_per_atom": 22, "magnetic_order": "antiferromagnetic"}, "notes_on_the_results": {"notes": ["The plasma frequency is 3.59 eV along b, 3.27 at 30° from [101] and 2.65 at 21° from [10−1], with a root mean square of 3.20. On their own k-mesh, these sums have 0.58 states per eV and atom at the Fermi level.", "The resistivity times λ is 13.9 × 10⁻¹⁶ Ω m² along b, 16.3 at 28° from [101] and 23.1 at 23° from [10−1], with a harmonic mean of 17.0."]}, "run_times": {"this_property": ["r²SCAN single point with band energies, 54 runs (24 atoms, 288 k-points, spin-polarised): from 1.7 min (bands at 64 k-points) to 4.8 min (bands at 341 k-points) on 16 vCPUs (AMD EPYC), summing to 3.0 h.", "BoltzTraP2, band interpolation and Boltzmann transport, 4 runs (24 atoms, 28 bands): from 6 s (64 irreducible k-points) to 14 s (1,214 irreducible k-points) on 4 vCPUs (AMD EPYC), summing to 36 s.", "BoltzTraP2, band interpolation and Boltzmann transport, 2 runs (24 atoms, 28 bands): 40 s (3,588 irreducible k-points) and 7.6 min (10,226 irreducible k-points) on 32 vCPUs (AMD EPYC).", "Together these used 53 vCPU-hours."]}}